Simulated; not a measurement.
{"material": "monolayer WSSe (S side down) on Ru(11-20)", "family": "contacts to monolayer semiconductors", "design": {"channel": "S-down-WSSe", "contact": "Ru", "face": "(11-20)"}, "system": "monolayer WSSe (S side down) on Ru(11-20)", "channel": "WSSe (S side down)", "contact": "Ru", "contact_structure": "hcp", "contact_face": "(11-20)", "method": "One unstrained sheet on a slab of the contact, relaxed in r²SCAN+rVV10 by our DFT code, with 0.1 eV of Gaussian smearing, from a structure that the learned potential PET-MAD had chosen and relaxed. The free sheet's HSE06 band edges, with spin–orbit shifts from r²SCAN in VASP, are placed by the electrostatic potential at the sheet's innermost atoms. The values are the cells' weighted mean.", "check_against_measurements": {"summary": "Against published spectra of 18 monolayers on clean conductors (such as those of Bruix et al.), hole barriers were 0.20 eV off (root mean square, and 0.64 at worst), and the change from one channel to another 0.13 eV off, while three monolayer transistors' electron barriers (Xing et al. and Liu et al.) were 0.16 to 0.63 eV under the calculated ones. The change from one contact to another is much less sure: in those spectra it was 0.23 eV off, no better than predicting no change (0.20), and in devices, mostly of thicker flakes that were calculated as one sheet, it was 0.34 eV off against 0.42, a gain that rests on one laboratory's series, with only 5 of 14 large calculated changes measured at half their size or more. One more measured contact gave no result, as its relaxation didn't settle. A later comparison, with one spectrum each of MoSSe, WSSe, PtTe₂, phosphorene, arsenene and PbI₂ (such as that of Sakano et al.), was worse: their hole barriers were 0.38 eV off (0.73 for phosphorene), and a change of channel 0.41 eV, against 0.73 for predicting none. Beyond those, only the dichalcogenides of Mo and W, PtSe₂, InSe and GaSe were compared. The other properties, the metallic compounds and most of the other contacts weren't.", "properties": {"electron barrier": {"bar": "missed, with an error of 0.23 eV in a change of contact in spectra, against 0.20 for predicting no change, though it met the bar in devices and, over all the spectra, for a change of channel", "least_change_taken_as_resolved": "0.45 eV"}, "hole barrier": {"bar": "missed, with an error of 0.23 eV in a change of contact in spectra, against 0.20 for predicting no change, though it met the bar in devices and, over all the spectra, for a change of channel", "least_change_taken_as_resolved": "0.45 eV"}}, "failed": {"a barrier's change between two contacts, against spectra": "an error in a change of 0.23 eV, against a bar of 0.40 and 0.20 for predicting no change, though it beat that against devices"}}, "limits": "This is an ideal, clean and static contact to an undoped sheet, unlike a metal that is evaporated straight onto one. The free sheet's edges are moved rigidly, which leaves out the contact's screening of the gap and the mixing of their states. Barriers read from transistors can be far lower. Only pure Fe, Co and Ni have spin, and no charge density wave is looked for, though a contact's free top layer can relax into one. The sheet can shift one thin slab's work function by up to about 0.3 eV.", "notes": ["its edges are moved with the potential at its middle, so once carriers enter a band that lies on one side, the barriers can be off by about 0.3 eV"], "caution": "Some of these results are doubtful; see the notes after them.", "definitions": "The electron barrier is the sheet's conduction edge less the Fermi level, and the hole barrier the Fermi level less its valence edge. The spacing is between the two facing planes of atoms. The work of separation parts the two without letting either relax.", "free_sheet": {"structure": "Janus 2H", "lattice_A": [3.233, 3.233], "ionisation_energy_eV": 5.964, "electron_affinity_eV": 4.034}, "values": {"electron_barrier_eV": 0.808, "hole_barrier_eV": 1.122, "work_function_of_slab_underside_eV": 4.441, "vacuum_level_change_on_adding_sheet_eV": -0.368, "rigid_work_of_separation_J_per_m2": 1.718, "spacing_between_outer_planes_A": 2.065}, "cells": [{"contact_thickness": "6 planes", "contact_strains": [0.0384, -0.0124], "area_A2": 81.47, "weight": 0.5, "values": {"electron_barrier_eV": 0.82, "hole_barrier_eV": 1.11, "work_function_of_slab_underside_eV": 4.497, "vacuum_level_change_on_adding_sheet_eV": -0.414, "rigid_work_of_separation_J_per_m2": 1.696, "spacing_between_outer_planes_A": 2.053}, "largest_force_eV_per_A": 0.025, "structure_from_learned_potential": {"cell_A": [[9.699, 0.0, 0.0], [-4.849, 8.4, 0.0], [0.0, 0.0, 25.944]], "symbols": ["W", "S", "Se", "W", "S", "Se", "W", "S", "Se", "W", "S", "Se", "W", "S", "Se", "W", "S", "Se", "W", "S", "Se", "W", "S", "Se", "W", "S", "Se", "Ru", "Ru", "Ru", "Ru", "Ru", "Ru", "Ru", "Ru", "Ru", "Ru", "Ru", "Ru", "Ru", "Ru", "Ru", "Ru", "Ru", "Ru", "Ru", "Ru", "Ru", "Ru", "Ru", "Ru", "Ru", "Ru", "Ru", "Ru", "Ru", "Ru", "Ru", "Ru", "Ru", "Ru", "Ru", "Ru", "Ru", "Ru", "Ru", "Ru", "Ru", "Ru", "Ru", "Ru", "Ru", "Ru", "Ru", "Ru"], "positions_A": [[0.947, 3.41, 17.208], [0.891, 5.311, 15.655], [0.913, 5.264, 18.925], [-0.727, 6.19, 17.231], [-0.761, 8.03, 15.683], [-0.716, 8.051, 18.944], [-2.318, 9.0, 17.243], [-2.255, 10.855, 15.69], [-2.303, 10.876, 18.926], [4.167, 3.408, 17.232], [4.144, 5.29, 15.706], [4.153, 5.269, 18.941], [2.53, 6.208, 17.254], [2.512, 8.066, 15.707], [2.539, 8.082, 18.926], [0.889, 8.978, 17.238], [0.941, 10.837, 15.709], [0.929, 10.856, 18.932], [7.406, 3.399, 17.239], [7.36, 5.244, 15.694], [7.377, 5.257, 18.944], [5.766, 6.196, 17.238], [5.78, 8.043, 15.668], [5.754, 8.074, 18.927], [4.158, 9.018, 17.214], [4.182, 10.916, 15.664], [4.184, 10.873, 18.915], [0.006, -0.072, 13.502], [-2.429, 4.265, 13.525], [3.575, 2.15, 13.516], [1.291, 6.259, 13.488], [3.842, 5.935, 13.482], [6.192, 1.857, 13.474], [-2.129, 8.062, 13.557], [0.172, 3.773, 13.574], [-3.602, 6.3, 12.258], [-1.204, 2.075, 12.237], [4.875, -0.023, 12.236], [2.41, 4.166, 12.248], [5.032, 3.885, 12.246], [2.618, 8.078, 12.231], [-1.001, 5.96, 12.258], [1.398, 1.748, 12.252], [-2.425, 4.2, 10.897], [0.0, 0.0, 10.897], [1.212, 6.3, 10.897], [3.637, 2.1, 10.897], [6.264, 1.75, 10.897], [3.839, 5.95, 10.897], [0.202, 3.85, 10.897], [-2.223, 8.05, 10.897], [-1.212, 2.1, 9.568], [-3.637, 6.3, 9.568], [2.425, 4.2, 9.568], [4.85, 0.0, 9.568], [2.627, 8.05, 9.568], [5.052, 3.85, 9.568], [1.414, 1.75, 9.568], [-1.01, 5.95, 9.568], [0.0, 0.0, 8.198], [-2.425, 4.2, 8.198], [3.637, 2.1, 8.198], [1.212, 6.3, 8.198], [3.839, 5.95, 8.198], [6.264, 1.75, 8.198], [-2.223, 8.05, 8.198], [0.202, 3.85, 8.198], [-3.637, 6.3, 7.0], [-1.212, 2.1, 7.0], [4.85, 0.0, 7.0], [2.425, 4.2, 7.0], [5.052, 3.85, 7.0], [2.627, 8.05, 7.0], [-1.01, 5.95, 7.0], [1.414, 1.75, 7.0]]}, "structure_after_dft": {"cell_A": [[9.699, 0.0, 0.0], [-4.849, 8.4, 0.0], [0.0, 0.0, 25.944]], "symbols": ["W", "S", "Se", "W", "S", "Se", "W", "S", "Se", "W", "S", "Se", "W", "S", "Se", "W", "S", "Se", "W", "S", "Se", "W", "S", "Se", "W", "S", "Se", "Ru", "Ru", "Ru", "Ru", "Ru", "Ru", "Ru", "Ru", "Ru", "Ru", "Ru", "Ru", "Ru", "Ru", "Ru", "Ru", "Ru", "Ru", "Ru", "Ru", "Ru", "Ru", "Ru", "Ru", "Ru", "Ru", "Ru", "Ru", "Ru", "Ru", "Ru", "Ru", "Ru", "Ru", "Ru", "Ru", "Ru", "Ru", "Ru", "Ru", "Ru", "Ru", "Ru", "Ru", "Ru", "Ru", "Ru", "Ru"], "positions_A": [[1.048, 3.177, 17.157], [0.942, 5.064, 15.582], [1.014, 5.029, 18.868], [-0.634, 5.96, 17.197], [-0.625, 7.778, 15.607], [-0.606, 7.832, 18.898], [-2.189, 8.784, 17.186], [-2.138, 10.661, 15.66], [-2.194, 10.654, 18.878], [4.287, 3.196, 17.196], [4.266, 5.081, 15.658], [4.251, 5.056, 18.899], [2.627, 5.97, 17.185], [2.582, 7.79, 15.581], [2.666, 7.845, 18.85], [1.008, 8.72, 17.186], [1.064, 10.592, 15.688], [1.042, 10.61, 18.884], [7.522, 3.17, 17.212], [7.447, 5.017, 15.675], [7.477, 5.03, 18.918], [5.878, 5.981, 17.203], [5.958, 7.804, 15.57], [5.858, 7.874, 18.848], [4.259, 8.768, 17.109], [4.276, 10.703, 15.582], [4.297, 10.604, 18.848], [-0.044, -0.018, 13.595], [-2.399, 4.277, 13.538], [3.562, 2.137, 13.554], [1.298, 6.298, 13.575], [3.901, 5.844, 13.54], [6.15, 1.908, 13.48], [-2.156, 8.03, 13.645], [0.206, 3.758, 13.626], [-3.595, 6.277, 12.256], [-1.194, 2.069, 12.249], [4.867, -0.037, 12.254], [2.416, 4.153, 12.252], [5.012, 3.912, 12.226], [2.611, 8.081, 12.24], [-1.004, 5.986, 12.257], [1.387, 1.771, 12.246], [-2.425, 4.2, 10.933], [0.0, 0.0, 10.933], [1.212, 6.3, 10.933], [3.637, 2.1, 10.933], [6.264, 1.75, 10.933], [3.839, 5.95, 10.933], [0.202, 3.85, 10.933], [-2.223, 8.05, 10.933], [-1.212, 2.1, 9.595], [-3.637, 6.3, 9.595], [2.425, 4.2, 9.595], [4.85, 0.0, 9.595], [2.627, 8.05, 9.595], [5.052, 3.85, 9.595], [1.414, 1.75, 9.595], [-1.01, 5.95, 9.595], [0.0, 0.0, 8.242], [-2.425, 4.2, 8.242], [3.637, 2.1, 8.242], [1.212, 6.3, 8.242], [3.839, 5.95, 8.242], [6.264, 1.75, 8.242], [-2.223, 8.05, 8.242], [0.202, 3.85, 8.242], [-3.637, 6.3, 7.004], [-1.212, 2.1, 7.004], [4.85, 0.0, 7.004], [2.425, 4.2, 7.004], [5.052, 3.85, 7.004], [2.627, 8.05, 7.004], [-1.01, 5.95, 7.004], [1.414, 1.75, 7.004]]}}, {"contact_thickness": "7 planes", "contact_strains": [0.0384, -0.0124], "area_A2": 81.47, "weight": 0.5, "values": {"electron_barrier_eV": 0.797, "hole_barrier_eV": 1.133, "work_function_of_slab_underside_eV": 4.385, "vacuum_level_change_on_adding_sheet_eV": -0.323, "rigid_work_of_separation_J_per_m2": 1.739, "spacing_between_outer_planes_A": 2.077}, "largest_force_eV_per_A": 0.029, "structure_from_learned_potential": {"cell_A": [[9.699, 0.0, 0.0], [-4.849, 8.4, 0.0], [0.0, 0.0, 27.298]], "symbols": ["W", "S", "Se", "W", "S", "Se", "W", "S", "Se", "W", "S", "Se", "W", "S", "Se", "W", "S", "Se", "W", "S", "Se", "W", "S", "Se", "W", "S", "Se", "Ru", "Ru", "Ru", "Ru", "Ru", "Ru", "Ru", "Ru", "Ru", "Ru", "Ru", "Ru", "Ru", "Ru", "Ru", "Ru", "Ru", "Ru", "Ru", "Ru", "Ru", "Ru", "Ru", "Ru", "Ru", "Ru", "Ru", "Ru", "Ru", "Ru", "Ru", "Ru", "Ru", "Ru", "Ru", "Ru", "Ru", "Ru", "Ru", "Ru", "Ru", "Ru", "Ru", "Ru", "Ru", "Ru", "Ru", "Ru", "Ru", "Ru", "Ru", "Ru", "Ru", "Ru", "Ru", "Ru"], "positions_A": [[4.16, 3.412, 18.584], [4.134, 5.296, 17.06], [4.144, 5.272, 20.295], [2.52, 6.213, 18.609], [2.501, 8.071, 17.061], [2.528, 8.087, 20.282], [0.88, 8.981, 18.591], [0.935, 10.837, 17.059], [0.919, 10.859, 20.285], [7.396, 3.401, 18.593], [7.35, 5.246, 17.048], [7.368, 5.26, 20.298], [5.756, 6.2, 18.593], [5.764, 8.048, 17.024], [5.744, 8.078, 20.282], [4.146, 9.023, 18.569], [4.174, 10.922, 17.018], [4.177, 10.878, 20.269], [10.638, 3.416, 18.559], [10.584, 5.319, 17.007], [10.603, 5.267, 20.279], [8.962, 6.194, 18.584], [8.925, 8.033, 17.035], [8.971, 8.055, 20.297], [7.369, 9.003, 18.595], [7.438, 10.858, 17.041], [7.388, 10.881, 20.277], [0.022, -0.078, 14.85], [-2.44, 4.29, 14.881], [3.556, 2.169, 14.875], [1.285, 6.252, 14.84], [3.856, 5.912, 14.836], [6.182, 1.872, 14.823], [-2.111, 8.061, 14.91], [0.161, 3.763, 14.927], [-3.602, 6.305, 13.599], [-1.205, 2.072, 13.579], [4.88, -0.025, 13.577], [2.405, 4.171, 13.59], [5.031, 3.884, 13.586], [2.625, 8.067, 13.582], [-1.002, 5.957, 13.6], [1.4, 1.749, 13.593], [-2.425, 4.2, 12.254], [0.0, 0.0, 12.254], [1.212, 6.3, 12.254], [3.637, 2.1, 12.254], [6.264, 1.75, 12.254], [3.839, 5.95, 12.254], [0.202, 3.85, 12.254], [-2.223, 8.05, 12.254], [-1.212, 2.1, 10.916], [-3.637, 6.3, 10.916], [2.425, 4.2, 10.916], [4.85, 0.0, 10.916], [2.627, 8.05, 10.916], [5.052, 3.85, 10.916], [1.414, 1.75, 10.916], [-1.01, 5.95, 10.916], [0.0, 0.0, 9.552], [-2.425, 4.2, 9.552], [3.637, 2.1, 9.552], [1.212, 6.3, 9.552], [3.839, 5.95, 9.552], [6.264, 1.75, 9.552], [-2.223, 8.05, 9.552], [0.202, 3.85, 9.552], [-3.637, 6.3, 8.215], [-1.212, 2.1, 8.215], [4.85, 0.0, 8.215], [2.425, 4.2, 8.215], [5.052, 3.85, 8.215], [2.627, 8.05, 8.215], [-1.01, 5.95, 8.215], [1.414, 1.75, 8.215], [-2.425, 4.2, 7.0], [0.0, 0.0, 7.0], [1.212, 6.3, 7.0], [3.637, 2.1, 7.0], [6.264, 1.75, 7.0], [3.839, 5.95, 7.0], [0.202, 3.85, 7.0], [-2.223, 8.05, 7.0]]}, "structure_after_dft": {"cell_A": [[9.699, 0.0, 0.0], [-4.849, 8.4, 0.0], [0.0, 0.0, 27.298]], "symbols": ["W", "S", "Se", "W", "S", "Se", "W", "S", "Se", "W", "S", "Se", "W", "S", "Se", "W", "S", "Se", "W", "S", "Se", "W", "S", "Se", "W", "S", "Se", "Ru", "Ru", "Ru", "Ru", "Ru", "Ru", "Ru", "Ru", "Ru", "Ru", "Ru", "Ru", "Ru", "Ru", "Ru", "Ru", "Ru", "Ru", "Ru", "Ru", "Ru", "Ru", "Ru", "Ru", "Ru", "Ru", "Ru", "Ru", "Ru", "Ru", "Ru", "Ru", "Ru", "Ru", "Ru", "Ru", "Ru", "Ru", "Ru", "Ru", "Ru", "Ru", "Ru", "Ru", "Ru", "Ru", "Ru", "Ru", "Ru", "Ru", "Ru", "Ru", "Ru", "Ru", "Ru", "Ru"], "positions_A": [[4.233, 3.222, 18.558], [4.21, 5.115, 17.04], [4.193, 5.094, 20.256], [2.561, 6.015, 18.549], [2.524, 7.835, 16.947], [2.604, 7.889, 20.212], [0.948, 8.766, 18.543], [1.011, 10.631, 17.03], [0.987, 10.647, 20.245], [7.46, 3.214, 18.572], [7.393, 5.062, 17.038], [7.418, 5.074, 20.28], [5.823, 6.032, 18.569], [5.896, 7.861, 16.935], [5.79, 7.918, 20.222], [4.198, 8.813, 18.472], [4.217, 10.756, 16.951], [4.24, 10.653, 20.206], [10.696, 3.232, 18.518], [10.586, 5.116, 16.928], [10.653, 5.076, 20.233], [9.008, 6.0, 18.557], [8.987, 7.838, 16.99], [9.036, 7.874, 20.262], [7.439, 8.835, 18.565], [7.502, 10.693, 17.022], [7.444, 10.706, 20.248], [-0.037, -0.065, 14.913], [-2.45, 4.347, 14.893], [3.518, 2.194, 14.911], [1.328, 6.291, 14.914], [3.945, 5.752, 14.897], [6.144, 1.91, 14.836], [-2.126, 8.029, 14.962], [0.172, 3.77, 14.954], [-3.617, 6.296, 13.579], [-1.207, 2.073, 13.587], [4.868, -0.026, 13.589], [2.409, 4.175, 13.576], [5.031, 3.876, 13.539], [2.623, 8.062, 13.575], [-1.006, 5.979, 13.591], [1.39, 1.769, 13.585], [-2.425, 4.2, 12.269], [0.0, 0.0, 12.269], [1.212, 6.3, 12.269], [3.637, 2.1, 12.269], [6.264, 1.75, 12.269], [3.839, 5.95, 12.269], [0.202, 3.85, 12.269], [-2.223, 8.05, 12.269], [-1.212, 2.1, 10.934], [-3.637, 6.3, 10.934], [2.425, 4.2, 10.934], [4.85, 0.0, 10.934], [2.627, 8.05, 10.934], [5.052, 3.85, 10.934], [1.414, 1.75, 10.934], [-1.01, 5.95, 10.934], [0.0, 0.0, 9.574], [-2.425, 4.2, 9.574], [3.637, 2.1, 9.574], [1.212, 6.3, 9.574], [3.839, 5.95, 9.574], [6.264, 1.75, 9.574], [-2.223, 8.05, 9.574], [0.202, 3.85, 9.574], [-3.637, 6.3, 8.246], [-1.212, 2.1, 8.246], [4.85, 0.0, 8.246], [2.425, 4.2, 8.246], [5.052, 3.85, 8.246], [2.627, 8.05, 8.246], [-1.01, 5.95, 8.246], [1.414, 1.75, 8.246], [-2.425, 4.2, 7.002], [0.0, 0.0, 7.002], [1.212, 6.3, 7.002], [3.637, 2.1, 7.002], [6.264, 1.75, 7.002], [3.839, 5.95, 7.002], [0.202, 3.85, 7.002], [-2.223, 8.05, 7.002]]}}], "notes_on_the_results": {"notes": ["the sheet is polar, so its ionisation energy and affinity are those of the side that faces the contact; on the free sheet's far side the vacuum level differs from that side's by −0.71 eV, in r²SCAN", "the sheet is chemically bound, by over 1 J/m², so mixed states may lie in its gap, and the barriers only say where the free sheet's edges would lie"]}, "run_times": ["starting structure from the learned potential PET-MAD, 2 runs (75 to 83 atoms): 38 to 90 s each on 16 vCPUs (AMD EPYC).", "r²SCAN+rVV10 relaxation in our DFT code, 2 runs (75 to 83 atoms): 954 to 1,058 s each on 16 vCPUs (Intel Xeon).", "r²SCAN+rVV10 single point in our DFT code, 2 runs (75 to 83 atoms): 175 to 221 s each on 60 vCPUs (Intel Xeon).", "r²SCAN+rVV10 single points on the whole and its two parts in our DFT code, 2 runs (75 to 83 atoms): 183 to 233 s each on 16 vCPUs (AMD EPYC, Intel Xeon)."]}